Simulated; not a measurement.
{"formula": "LaNi4In", "space_group": "Cmmm", "property": "relaxed structure and formation energy", "method": {"name": "r²SCAN", "program": "dft", "known_error": "On alloys and other crystals with few anions or none in our tests, it missed measured formation enthalpies by 0.05 eV per atom and volumes by 1.5% on average. Its competing phases and elements may have used any of our builds. Put on one zero, their energies agreed within 0.13 meV per atom in nine of ten, but about one magnetic run in fifty ended in another state."}, "notes": ["A learned potential took the relaxation's first steps, and DFT finished it. No distortion of lower symmetry was looked for, except any that an order of spins or orbitals brings, so the crystal may be unstable against one.", "The hull is built from a list of measured and predicted phases of these elements, in the same method. Most of those were relaxed by a learned potential and then loosely by DFT, which in a few left the potential's cell as it was.", "In our tests the cohesive energies of 22 transition metals missed by 0.4 eV per atom on average, and a compound carries its elements' errors in proportion.", "The states at the Fermi level are averaged over about 0.1 eV.", "A label such as Ni1 counts that element's sites, in the structure's order.", "The formation energy is relative to double hcp La, ferromagnetic fcc Ni and tetragonal In."], "values": {"formation_energy_eV_per_atom": -0.281, "energy_above_hull_meV_per_atom": 25, "cohesive_energy_eV_per_atom": 4.44, "band_gap_eV": 0.0, "states_at_fermi_level_per_eV_per_atom": 0.51, "unenhanced_sommerfeld_coefficient_mJ_per_K2_per_mol_of_atoms": 1.19, "density_g_per_cm3": 8.54, "volume_Å3_per_atom": 15.82, "magnetic_order": "none", "dimensions_of_bonding": 3, "is_polar": false, "nearest_neighbours_Å": {"Ni–Ni": 2.48, "Ni–In": 2.59, "La–Ni": 2.76}, "neighbours": {"La": "14 Ni (2 at 2.76, 4 at 3.10 and 8 at 3.30 Å, the nearest two 180° apart) and 4 In at 3.29 Å", "Ni1": "6 Ni (4 at 2.48 and 2 at 2.57 Å), 2 In at 2.59 Å and 4 La at 3.30 Å [icosahedron]", "Ni2": "6 Ni (4 at 2.48 and 2 at 2.77 Å), 2 In at 2.69 Å and 3 La (1 at 2.76 and 2 at 3.10 Å)", "In": "8 Ni (4 at 2.59 and 4 at 2.69 Å) and 4 La at 3.29 Å"}, "lowest_mixture_of_other_formulas": [{"formula": "LaNi5", "space_group": "P6/mmm", "share_of_atoms": 0.5, "formation_energy_eV_per_atom": -0.235, "structure_is_from": "the Materials Project"}, {"formula": "LaNi2In2", "space_group": "C2/m", "share_of_atoms": 0.357, "formation_energy_eV_per_atom": -0.449, "structure_is_from": "Alexandria"}, {"formula": "LaNi9In2", "space_group": "P4/mbm", "share_of_atoms": 0.143, "formation_energy_eV_per_atom": -0.195, "structure_is_from": "the Materials Project"}], "energy_above_that_mixture_meV_per_atom": 25}, "structure": {"cell": {"a": 5.147, "b": 8.979, "c": 4.109}, "sites": [["La", "2a", 0, 0, 0], ["Ni", "4f", 0.25, 0.25, 0.5], ["Ni", "4i", 0, 0.3073, 0], ["In", "2c", 0.5, 0, 0.5]], "relaxed_in": "r²SCAN", "before_relaxation": {"source": "a guess, made by putting other elements into another crystal's structure, and relaxing or resizing it with learned potentials", "space_group": "Cmmm", "cell": {"a": 5.14, "b": 9.004, "c": 4.112}, "sites": [["La", "2a", 0, 0, 0], ["Ni", "4f", 0.25, 0.25, 0.5], ["Ni", "4i", 0, 0.3084, 0], ["In", "2c", 0.5, 0, 0.5]]}}, "notes_on_the_results": {"notes": ["Learned potentials relaxed some other structures of this formula and put them higher, and DFT didn't calculate them, so one may still be lower. The nearest are in space groups F-43m and P-6m2, and are estimated to lie about 25 and 70 meV per atom higher.", "The relaxed crystal is itself among the listed phases, one built by analogy with a form of LaNi₄Al.", "No lower state came from starting with parallel or opposed spins."]}, "run_times": {"relaxation_and_ground_state": ["The learned potential PET-OMat, first guess at the structure, which DFT may not use (6 atoms): 10 s on 4 vCPUs (AMD EPYC).", "r²SCAN single point, 11 runs: from 7 s (6 atoms, 320 k-points, light settings) to 27 s (6 atoms, 320 k-points, spin-polarised, light settings) on 4 vCPUs (AMD EPYC), summing to 2.8 min.", "r²SCAN single point (12 atoms, 180 k-points, spin-polarised, light settings): 10 s on 16 vCPUs (AMD EPYC).", "r²SCAN relaxation (6 atoms, 420 k-points, 5 steps): 22 s on 4 vCPUs (AMD EPYC).", "r²SCAN single point with band energies (6 atoms, 504 k-points, bands at 382 k-points): 16 s on 16 vCPUs (Intel Xeon).", "Together these used 20 vCPU-minutes."]}}